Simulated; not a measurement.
{"formula": "Sr2PtScO6", "space_group": "Fm-3m", "property": "magnetocrystalline anisotropy and orbital moments", "method": {"name": "r²SCAN with spin–orbit coupling, by second variation with a local stand-in for r²SCAN's exchange–correlation kernel in the spins' response", "program": "dft", "known_error": "On 20 ferromagnetic metals in our tests, given their measured structures and orders, it had the measured easy direction for 15 and the anisotropy constant within a factor of two for 10, but another order can reverse its sign."}, "notes": ["These values belong to the calculated collinear order, which may well not be the real one, and another order would have others.", "The finest k-mesh has 343 points, with 80 empty bands and a smearing of 0.1 eV.", "By its cubic symmetry the crystal has no anisotropy of second order.", "The remaining notes are on the crystal's structure and ground state.", "Without a U, r²SCAN can turn an insulating oxide or halide with moments into a metal.", "The magnetic orders were compared without spin–orbit coupling, which is strong on Pt, and can change which is lowest.", "r²SCAN can give a metal moments that are too large, or that the real one lacks, and can choose the wrong order."], "caution": "The crystal's structure or ground state is in some doubt; see the notes after the results.", "values": {"anisotropy_constant_MJ_per_m3": null}, "structure": {"cell": {"a": 8.002}, "sites": [["Sr", "8c", 0.25, 0.25, 0.25], ["Pt", "4a", 0, 0, 0], ["Sc", "4b", 0.5, 0.5, 0.5], ["O", "24e", 0.2445, 0, 0]], "relaxed_in": "r²SCAN", "starting_structure": "a calculated one from the Alexandria database"}, "ground_state": {"method": "r²SCAN", "program": "dft", "energy_above_hull_meV_per_atom": 9, "magnetic_order": "ferromagnetic", "kind_of_order_is_decided_in_this_method": false}, "notes_on_the_results": {"notes": ["None of the figures below is given as a value, since it is an oxide or a halide that comes out as a metal, which is often false and then spoils the anisotropy.", "Spin–orbit coupling is added to the collinear state by second variation. In r²SCAN the spin moments within atomic spheres are Pt 0.22, O 0.06 μB. The net spin moment gives μ₀M = 0.06 T.", "Orbital moments within atomic spheres, in second variation, with the spins along a, and positive where parallel to the atom's spin: Pt 0.084; O 0.009 μB.", "The remaining notes are on the crystal's structure and ground state.", "The crystal lies 9 meV per atom above another structure of this formula, one built by analogy with a form of Sr₂ScIrO₆, in space group C2/m.", "The magnetic order is undecided, since the lowest states are too close to rank with confidence.", "Spin–orbit coupling takes the ground state's largest spin moment from 0.33 to 0.06 μB."]}, "run_times": {"this_property": ["r²SCAN single point with force-theorem magnetic anisotropy (10 atoms, 7×7×7 k-mesh, spin-polarised): 51 s on 4 vCPUs (Intel Xeon)."]}}